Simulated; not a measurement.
{"formula": "CaScMgPt2", "space_group": "I-4m2", "property": "plasma frequency and Fermi velocity", "method": {"name": "r²SCAN", "program": "The DFT code and BoltzTraP2 26.3.1", "known_error": "In our tests on 28 metals, its plasma frequencies missed the measured ones by 13% in the median and were mostly too high, most of all in the magnets Fe and FeSn, at 1.7 and 2.6 times the measured."}, "notes": ["BoltzTraP2 interpolated the bands from 180 irreducible k-points. The sums over the Fermi surface are at 300 K, without spin–orbit coupling. The plasma frequency is Drude's, unscreened. All electrons are taken to have one mean free path λ, which isn't calculated. Correlations that make electrons heavier are left out."], "structure": {"cell": {"a": 4.26, "c": 11.773}, "sites": [["Ca", "2a", 0, 0, 0], ["Sc", "2c", 0, 0.5, 0.25], ["Mg", "2d", 0, 0.5, 0.75], ["Pt", "4e", 0, 0, 0.3886]], "relaxed_in": "r²SCAN", "starting_structure": "a calculated one from the Alexandria database"}, "values": {"plasma_frequency_eV": 4.05, "rms_fermi_velocity_1e5_m_per_s": 5.84, "resistivity_times_mean_free_path_1e-16_ohm_m2": 18.6, "lowest_plasma_frequency_eV": 3.53, "highest_plasma_frequency_eV": 4.93, "resistivity_times_mean_free_path_along_best_axis_1e-16_ohm_m2": 12.8, "resistivity_times_mean_free_path_along_worst_axis_1e-16_ohm_m2": 24.2}, "ground_state": {"method": "r²SCAN", "program": "dft", "energy_above_hull_meV_per_atom": 75, "magnetic_order": "none"}, "notes_on_the_results": {"notes": ["The plasma frequency is 3.53 eV in the ab plane and 4.93 along c, with a root mean square of 4.05. On their own k-mesh, these sums have 0.39 states per eV and atom at the Fermi level.", "The resistivity times λ is 24.2 × 10⁻¹⁶ Ω m² in the ab plane and 12.8 along c, with a harmonic mean of 18.6."]}, "run_times": {"this_property": ["r²SCAN single point with band energies, 3 runs (5 atoms, 400 k-points): from 25 s (bands at 87 k-points) to 36 s (bands at 320 k-points) on 4 vCPUs (Intel Xeon), summing to 97 s.", "BoltzTraP2, band interpolation and Boltzmann transport, 2 runs (5 atoms, 4 bands): 6 s (180 irreducible k-points) and 7 s (87 irreducible k-points) on 4 vCPUs (AMD EPYC).", "Together these used 7.3 vCPU-minutes."]}}